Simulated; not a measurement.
{"formula": "Hg2NiPoO6", "space_group": "R-3", "property": "orbital make-up of the electronic states", "method": {"name": "r²SCAN+U (U = 2.4 eV on Ni), with Löwdin's projections of the states", "program": "our DFT code", "known_error": "In our tests on eleven compounds of Cr to Ni, VASP's U, which acts on other orbitals than our DFT code's, gave the d states 1 to 9 points more of the valence edge, in one made the lowest empty state another band's, and moved the d states' centre up by up to 0.4 eV and the anion's p down by up to 0.6 in the five where those were compared, while another choice of orbitals often changes a share by 10 to 60% of itself."}, "notes": ["Our DFT code projects the states on free atoms' orbitals, made orthogonal by Löwdin's method, and our own script averages over energy, so counts and shares are approximate.", "A shell's centre is the mean energy of the middle 80% of its filled states, over all its element's atoms, and its marks are the means around their 10% and 90% points. Its count includes its share of the bonds, so a formally empty shell has one too.", "What a shell has below the lowest energy that is counted, as in the 2s bands of N, O and F, is left out, so its count can be short.", "Energies are from the Fermi level, and states are counted down to −12 eV, or −17 for Hg 5d. A shell may have gaps between its marks, so its centre is a mean and needn't be a level. Weight in a distant band can pull a mark far out, and the centre too.", "The U lowers the filled states of the shell that it acts on and raises the empty ones, so these figures depend on its size.", "Densities of states are of both spins, and are converged to about 5%, except beside narrow peaks and in dips. Those at the Fermi level are averaged over about 0.1 eV, so beside a steep edge they take in its tail.", "The rest of the states lies in shells that aren't named, such as most elements' outer s, or in no orbital, as between the atoms. Most metals' empty p shells aren't projected on, so their neighbours' counts and shares take in part of that weight.", "These states are calculated without spin–orbit coupling, which would split Hg 5d and Po 6p.", "The remaining notes are on the crystal's structure and ground state.", "Nearly all the compounds of Po from which the hull is built are copies of like elements' compounds, so a missing competing phase is likelier than usual.", "r²SCAN+U can choose the wrong magnetic order, or give one to a crystal that really has none."], "caution": "The crystal's structure or ground state is in some doubt; see the notes after the results.", "structure": {"cell": {"a": 5.591, "c": 13.941}, "sites": [["Hg", "6c", 0, 0, 0.2506], ["Ni", "3a", 0, 0, 0], ["Po", "3b", 0, 0, 0.5], ["O", "18f", 0.0019, 0.3967, 0.2508]], "relaxed_in": "r²SCAN+U (U = 2.4 eV on Ni)", "starting_structure": "a guess, made by putting other elements into another crystal's structure, with its cell estimated from like compounds, by learned potentials and a fit to DFT's volumes"}, "values": {"filled_shells": {"Hg 5d": {"electrons_per_atom": 9.9, "centre_eV": -4.97, "lower_mark_eV": -6.0, "upper_mark_eV": -2.4}, "Ni 3d": {"electrons_per_atom": 8.1, "centre_eV": -2.72, "lower_mark_eV": -5.2, "upper_mark_eV": -0.9}, "Po 6p": {"electrons_per_atom": 1.4, "centre_eV": -5.15, "lower_mark_eV": -6.5, "upper_mark_eV": -2.2}, "O 2p": {"electrons_per_atom": 5.1, "centre_eV": -2.56, "lower_mark_eV": -5.9, "upper_mark_eV": -0.6}}, "states_at_the_fermi_level_per_eV_per_atom": 0.02, "mean_states_per_eV_per_atom_in_ranges_from_the_fermi_level": {"−1.5 to 0 eV": 1.05, "−0.3 to 0 eV": 0.29, "0 to 0.3 eV": 0.005, "0 to 1.5 eV": 0.034}, "shares_at_the_fermi_level_percent": {"O 2p": 76, "Ni 3d": 11, "Hg 5d": 7, "the rest": 6}, "states_at_the_fermi_level_per_eV_per_atom_of_its_element": {"Hg 5d": 0.007, "Ni 3d": 0.023, "Po 6p": 0.0, "O 2p": 0.026}}, "ground_state": {"method": "r²SCAN+U", "program": "our DFT code", "energy_above_hull_meV_per_atom": 75, "magnetic_order": "antiferromagnetic"}, "notes_on_the_results": {"notes": ["Within 1.5 eV of the Fermi level the density of states, per eV and atom and averaged over about 0.1 eV, is highest (1.37) at −1.05 eV. It stays above half of that from −1.93 to −0.28 eV, which reaches beyond those 1.5 eV. Within 1.5 eV of the Fermi level it is lowest (0.006) at +0.15 eV.", "The remaining notes are on the crystal's structure and ground state.", "In its magnetic order, a distortion shifts atoms by up to 0.01 Å, which is averaged out in the structure that is given.", "The electrons with a U may settle in several states, and this is the lowest that a search found in this cell.", "The crystal comes out as a metal with its U, which suits insulators: a U favours moments, and an order of charges or orbitals that would open a gap can be missed."]}, "run_times": {"this_property": ["Our DFT code, r²SCAN+U single point with density of states (20 atoms, 245 k-points, 1,296-point k-mesh for the density of states, spin-polarised): 7.4 min on 16 vCPUs (Intel Xeon)."]}}